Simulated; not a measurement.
{"property": "charge levels of a point defect", "host": "silicon", "formula": "Si", "space_group": "Fd-3m", "defect": "an interstitial C", "symbol": "C_i", "method": "The defects' values and the gaps are calculated by DFT, and not measured. The main ones are the hybrid HSE06's, with r²SCAN's beside them where those were obtained. The program is the DFT code, a plane-wave PAW code, at 420 eV, with one mean-value k-point in each supercell. In every functional the cell is held at r²SCAN's lattice, and the host's sites and the distances between them are r²SCAN's. At each charge r²SCAN relaxed many starts in the small cell (sites, bonds made or broken, spins and random moves), and the best of those in the main cell. HSE06 then relaxed the best few at the charges that might be stable, with further starts where a carrier might settle on one atom. In the main cell the lowest states' energies add r²SCAN's change from that k-point to a 2×2×2 mesh. Charged cells have Kumagai and Oba's correction (Phys. Rev. B 89, 195205), by our own code, with the static permittivity. Band edges are the perfect crystal's in the same functional, a hybrid's from a coarse mesh plus r²SCAN's change to a fine one, and they aren't shifted to the measured gap. As a check of the size, r²SCAN's lowest structures were relaxed again in the large cell. There is no spin–orbit coupling, dispersion term or vibrational energy. Each run's spin is collinear and fixed. Open shells with no net spin were tried only on dangling bonds in a covalent crystal, or where some moments had turned over by themselves. Holes on separate anions were mostly tried only with parallel spins, so their net spin is undecided.", "known_error": "Against 60 measured levels of pairs, most of them in Si and none a deep one in an oxide, this method's HSE06 missed by 0.09 eV on average and by at most 0.42, so close levels or spins may be in the wrong order, and 14 of the 60 came out metastable or at or beyond a band's edge. Against 18 measured binding energies HSE06 missed by 0.21 eV on average and by at most 0.74, nearly always binding too strongly. Other functionals' values weren't checked against measurements. Levels in wide-gap oxides and nitrides are probably less sure, since they move with the share of exact exchange. The large cell moved about 95% of r²SCAN's levels and bindings by 0.09 eV or less, though it tends to move a layered host's further. Searching 61 defects again, with three times the random moves, found a lower state in HSE06 for 5 of them, by 0.2 to 0.5 eV, and at 7 of 183 stable charges.", "definitions": "Each charge has the lowest sites, shape and spin that were found for it, so a level may join states on unlike sites. Levels are thermodynamic. Stable charges, structures and unlabelled values are HSE06's. A level at or just beyond an edge is of a localised state, and may lie inside the real gap, above all where HSE06's is too narrow. Another functional's values are for the same charges, from its own valence band, and may lie outside its own gap. They're left out where no such state was obtained in it, or its lowest isn't counted. A state isn't counted if a carrier has over 30% of its weight spread on the far half of the atoms, so shallow, hydrogen-like levels are missing, and such a donor or acceptor shows as charged across the gap. Nor is one in which the host breaks down at an extreme charge, by joining its anions with more holes than the parts bring or by further atoms leaving their sites, though most that have a milder charge's shape do count, as do most pairs with v_O at +2. Such states weren't searched in full. A state's energy is its cell's less the perfect cell's, with its electrons exchanged at the valence band's top and no reservoir for its atoms. Its nearest atoms are in Å from its middle. An atom's moment is the spin in its share of the cell, which can be a neighbour's dangling bond's. A small v is a vacancy.", "notes_with_values_in_HSE06_unless_they_name_another_method": [], "band_gap_eV": {"HSE06": 1.14, "r2SCAN": 0.77}, "stable_charges_in_HSE06": [1, 0, -1], "charge_transition_levels": [{"transition": "(+1/0)", "above_valence_band_eV": {"HSE06": 0.33, "r2SCAN": 0.13, "r2SCAN_in_the_large_cell": 0.12}, "below_conduction_band_in_HSE06_eV": 0.82}, {"transition": "(0/-1)", "above_valence_band_eV": {"HSE06": 1.01, "r2SCAN": 0.7, "r2SCAN_in_the_large_cell": 0.69}, "below_conduction_band_in_HSE06_eV": 0.13}], "states": [{"method": "HSE06, with r²SCAN's change to the finer mesh in its energy", "charge": 2, "stable_for_fermi_levels_eV": null, "net_spin_μB": 0, "structure": "One C lies between the sites, with 3 Si at 1.77 to 1.84 Å.", "energy_eV": {"HSE06": -246.94}, "of_which_Kumagai_Oba_correction_eV": 0.394}, {"method": "HSE06, with r²SCAN's change to the finer mesh in its energy", "charge": 1, "stable_for_fermi_levels_eV": [0.0, 0.33], "net_spin_μB": 1, "structure": "One C lies between the sites, with 3 Si at 1.76 to 1.86 Å. Its largest moments, in μB, are 0.57 on C.", "energy_eV": {"HSE06": -247.468}, "of_which_Kumagai_Oba_correction_eV": 0.123, "nearest_atoms": ["C 0.00 0.00 0.00", "Si -0.01 0.01 -1.76", "Si 1.25 -1.25 0.56", "Si -1.25 1.26 0.55", "Si -0.04 -2.77 1.78", "Si 2.77 0.05 1.78", "Si -2.77 -0.03 1.78", "Si 0.04 2.78 1.77"]}, {"method": "HSE06, with r²SCAN's change to the finer mesh in its energy", "charge": 0, "stable_for_fermi_levels_eV": [0.33, 1.01], "net_spin_μB": 0, "structure": "One C lies between the sites, with 3 Si at 1.73 to 1.81 Å.", "energy_eV": {"HSE06": -247.141}, "of_which_Kumagai_Oba_correction_eV": 0, "nearest_atoms": ["C 0.00 0.00 0.00", "Si -0.01 -0.01 1.73", "Si 1.22 -1.23 -0.52", "Si -1.23 1.23 -0.52", "Si -2.78 -0.02 -1.73", "Si 0.01 2.77 -1.73", "Si -0.01 -2.78 -1.73", "Si 2.78 0.01 -1.73"], "next_state_found": {"method": "HSE06, with r²SCAN's change to the finer mesh in its energy", "higher_by_eV": {"HSE06": 0.25}, "net_spin_μB": 2, "structure": "One C lies between the sites, with 3 Si at 1.80 to 1.85 Å. Of the host's other atoms, these have drawn apart: Si–Si from 2.36 to 3.14 Å. Its largest moments, in μB, are 0.60 on C and 0.44 on Si."}}, {"method": "HSE06, with r²SCAN's change to the finer mesh in its energy", "charge": -1, "stable_for_fermi_levels_eV": [1.01, 1.14], "net_spin_μB": 1, "structure": "One C lies between the sites, with 3 Si at 1.76 to 1.80 Å. Its largest moments, in μB, are 0.41 on Si.", "energy_eV": {"HSE06": -246.127}, "of_which_Kumagai_Oba_correction_eV": 0.079, "nearest_atoms": ["C 0.00 0.00 0.00", "Si -0.20 0.21 1.74", "Si 1.22 -1.21 -0.51", "Si -1.20 1.22 -0.56", "Si 0.00 -2.76 -1.75", "Si 2.77 0.01 -1.74", "Si -2.77 -0.01 -1.76", "Si 0.02 2.78 -1.76"], "next_state_found": {"method": "HSE06", "higher_by_eV": {"HSE06": 0.47}, "net_spin_μB": 1, "structure": "One Si lies between the sites, with 1 C at 1.89 Å and 4 Si at 2.24 to 2.75 Å. One C lies 0.67 Å from a 4-fold site of Si, with 4 Si at 1.89 to 1.97 Å. Those two atoms are 1.89 Å apart. Its largest moments, in μB, are 0.32 on Si."}}, {"method": "HSE06, with r²SCAN's change to the finer mesh in its energy", "charge": -2, "stable_for_fermi_levels_eV": null, "net_spin_μB": 0, "structure": "One C lies between the sites, with 3 Si at 1.79 to 1.80 Å. Of the host's other atoms, these have drawn apart: Si–Si from 2.36 to 3.18 Å.", "energy_eV": {"HSE06": -244.712}, "of_which_Kumagai_Oba_correction_eV": 0.339}], "search": {"charges_tried": [-2, -1, 0, 1, 2, 3, 4], "r2SCAN_relaxations_in_the_small_cell": 415, "r2SCAN_relaxations_in_the_main_cell": 36, "HSE06_relaxations": 17}, "host_crystal": {"lattice": "relaxed in r²SCAN", "primitive_cell_Å": ["0.0000 2.7221 -2.7221", "-2.7221 -2.7221 0.0000", "0.0000 2.7221 2.7221"], "atoms_Å": ["Si -2.0415 0.6805 -2.0416", "Si -0.6805 2.0416 2.0416"], "static_permittivity_in_r2SCAN_xx_yy_zz": [11.7, 11.7, 11.7], "supercells": {"small": {"atoms": 64, "nearest_image_Å": 10.9}, "main": {"atoms": 216, "nearest_image_Å": 16.3, "matrix": [[-3, -6, -3], [-3, 0, 3], [-3, 0, -3]], "k_point": [0.23, -0.23, -0.25]}, "large": {"atoms": 512, "nearest_image_Å": 21.8}}}, "run_times": ["search of many r²SCAN relaxations, four at a time, in the small cell, 7 runs (65 atoms): 538 to 1,070 s each on 16 vCPUs (AMD EPYC).", "r²SCAN relaxation, in the main cell, 37 runs: 70 to 610 s each on 8 vCPUs (AMD EPYC).", "HSE06 band edges, in the primitive cell (2 atoms): 7 s on 32 vCPUs (AMD EPYC).", "r²SCAN band edges, in the primitive cell, 2 runs (2 atoms): 6 to 14 s each on 32 vCPUs (AMD EPYC).", "HSE06 relaxation, in the main cell, 18 runs: 7 to 42 s each on one H100.", "r²SCAN single point, in the main cell on 2×2×2 k-points, 18 runs: 87 to 534 s each on 16 vCPUs (AMD EPYC).", "r²SCAN single point, in the main cell, 6 runs: 60 to 139 s each on 8 vCPUs (AMD EPYC).", "r²SCAN relaxation, in the large cell: 113 s on 32 vCPUs (AMD EPYC).", "r²SCAN relaxation, in the large cell, 5 runs: 10 to 21 s each on one H100."]}